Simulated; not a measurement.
{"formula": "ScVIr2Sb2", "space_group": "Pmn2_1", "property": "effective masses", "method": {"name": "r²SCAN without spin–orbit coupling or phonons, as the bare bands' conductivity masses, averaged over each edge's carriers at 300 K", "program": "The DFT code and BoltzTraP2 26.3.1"}, "notes": ["A carrier's mass is the harmonic mean over directions.", "The distance to the next band is the least at one k-point, among the states within 0.1 eV of the edge.", "Spin–orbit coupling on its heavy atoms can change the masses markedly.", "Values are capped at 50 mₑ. A heavier mass is only rough, and the interpolation's noise can make it far too light.", "Coordinates of k are in the reciprocal axes of the conventional cell."], "caution": "Some of these results are doubtful; see the notes after them.", "structure": {"cell": {"a": 4.385, "b": 8.698, "c": 6.157}, "sites": [["Sc", "2a", 0, 0.1258, 0], ["V", "2a", 0, 0.6212, 0.0227], ["Ir", "2a", 0, 0.3887, 0.2795], ["Ir", "2a", 0, 0.8547, 0.2392], ["Sb", "2a", 0, 0.1217, 0.4952], ["Sb", "2a", 0, 0.6285, 0.531]], "relaxed_in": "r²SCAN", "starting_structure": "a calculated one from the Open Quantum Materials Database"}, "values": {"electron_mass_mₑ": 1.2, "electron_masses_by_direction_mₑ": {"along a": 0.86, "along c": 0.88, "along b": 3.3}, "electron_density_of_states_mass_mₑ": 1.9, "effective_density_of_conduction_states_at_300_K_per_cm3": 6.7e+19, "conduction_bottom_at": "near k = (0.45, 0, 0)", "distance_to_the_next_conduction_band_eV": 0.0, "hole_mass_mₑ": 0.86, "hole_masses_by_direction_mₑ": {"along a": 0.42, "along c": 0.92, "along b": "over 50"}, "hole_density_of_states_mass_mₑ": 1.8, "effective_density_of_valence_states_at_300_K_per_cm3": 6e+19, "valence_top_at": "Γ", "distance_to_the_next_valence_band_eV": 0.22}, "ground_state": {"method": "r²SCAN", "program": "dft", "energy_above_hull_meV_per_atom": 0, "magnetic_order": "none"}, "notes_on_the_results": {"notes": ["Holes, whose edge lies at Γ: 0.42 mₑ along a, 0.92 along c and 350 along b, with a harmonic mean of 0.86. Their density-of-states mass, with all bands and valleys, is 1.80 mₑ. At the edge's own wavevector, the next band lies 0.33 eV lower. Among the states within 0.1 eV of the edge, that vertical distance falls to about 0.22 eV.", "The gap of these bands, 0.36 eV, is well under HSE06's with spin–orbit coupling, 0.84, so their edges may be other states than the real ones, or have other shapes.", "The remaining notes are on the crystal's structure and ground state.", "In r²SCAN, a gap as narrow as this crystal's is often half the real one, or less."], "on_the_method": {"known_error": "These bands' gap is far from HSE06's, which our tests don't cover, and a light band's mass can then be off by a factor of two or more."}}, "run_times": {"this_property": ["r²SCAN single point with band energies, 2 runs (12 atoms, 96 k-points): 18 s (bands at 2 k-points) and 43 s (bands at 48 k-points) on 4 vCPUs (AMD EPYC).", "r²SCAN single point with band energies, 5 runs (12 atoms, 96 k-points): from 23 s (bands at 247 k-points) to 33 s (bands at 320 k-points) on 16 vCPUs (AMD EPYC), summing to 2.4 min.", "BoltzTraP2, band interpolation and Boltzmann transport (12 atoms, 6 bands, 733 irreducible k-points): 23 s on 4 vCPUs (AMD EPYC).", "Together these used 44 vCPU-minutes."]}}